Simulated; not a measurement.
{"formula": "YBiCr2O8", "space_group": "F222", "property": "magnetic ordering temperature, exchange couplings and magnons", "method": {"name": "r²SCAN+U (U = 1 eV on Cr) fit to collinear orders' energies, with a classical Monte Carlo", "program": "The DFT code and UppASD 6.0.2", "known_error": "On oxides and fluorides with a U it was mostly too low, and came within a quarter of the measured ordering temperature for 7 of 9 in our first test but only 1 of 11 in a second, where it gave 0.1 to 2 times the measured one, and it was far too high for a ferromagnetic iodide."}, "notes": ["The couplings are from the energies of collinear orders, with the relaxed crystal held. 19 runs were made, in cells of up to 24 atoms. The k-meshes have 54 to 125 points.", "The Curie–Weiss temperature is much rougher than an ordering temperature, and can have the wrong sign where couplings compete.", "A coupling's neighbours are the number of such pairs that an atom of its first site has, on average.", "With the same couplings, quantum spins S would have mean-field and Curie–Weiss temperatures (S + 1)/S times as large as these classical ones.", "With a U the couplings and magnons may still be too strong. Classical spins order too low, which can hide that in the temperature.", "An element's sites are numbered as they come in the structure.", "The values leave out spin–orbit coupling.", "The remaining notes are on the crystal's structure and ground state.", "r²SCAN+U can choose the wrong magnetic order, or give one to a crystal that really has none.", "With a U, an order of the d orbitals can distort a crystal far more than it really does."], "structure": {"cell": {"a": 6.331, "b": 10.078, "c": 10.277}, "sites": [["Y", "4a", 0, 0, 0], ["Bi", "4c", 0.25, 0.25, 0.25], ["Cr", "4b", 0, 0, 0.5], ["Cr", "4d", 0.25, 0.25, 0.75], ["O", "16k", 0.081, 0.1597, 0.8431], ["O", "16k", 0.1753, 0.093, 0.4147]], "relaxed_in": "r²SCAN+U (U = 1 eV on Cr)", "starting_structure": "a calculated one, made by putting other elements into a structure from the Materials Project or the Crystallography Open Database and relaxing it with the learned potential PET-OMat"}, "values": {"curie_temperature_K": 59, "mean_field_temperature_K": 81, "curie_weiss_temperature_K": 80, "model_keeps_the_order": true, "magnon_bandwidth_meV": 77, "spin_wave_stiffness_meV_Å2": 159, "exchange_stiffness_pJ_per_m": 0.78, "mean_spins_with_what_they_induce_μB": {"Cr1": 1.0, "Cr2": 1.0}, "chief_couplings": [{"pair": "Cr1–Cr2", "distance_Å": 3.93, "neighbours": 4, "J_meV": 3.43}, {"pair": "Cr1–Cr2", "distance_Å": 5.96, "neighbours": 4, "J_meV": -0.3}, {"pair": "Cr1–Cr1", "distance_Å": 5.95, "neighbours": 4, "J_meV": 0.25}, {"pair": "Cr1–Cr1", "distance_Å": 6.04, "neighbours": 4, "J_meV": 0.09}, {"pair": "Cr1–Cr1", "distance_Å": 6.33, "neighbours": 2, "J_meV": 0.74}, {"pair": "Cr1–Cr1", "distance_Å": 7.2, "neighbours": 4, "J_meV": 0.64}, {"pair": "Cr2–Cr2", "distance_Å": 6.04, "neighbours": 4, "J_meV": -0.06}, {"pair": "Cr2–Cr2", "distance_Å": 6.33, "neighbours": 2, "J_meV": 5.31}, {"pair": "Cr2–Cr2", "distance_Å": 7.2, "neighbours": 4, "J_meV": 0.07}]}, "ground_state": {"method": "r²SCAN+U", "program": "dft", "energy_above_hull_meV_per_atom": 48, "magnetic_order": "ferromagnetic"}, "notes_on_the_results": {"notes": ["They are fitted to E = −Σ J e·e over pairs of unit vectors, so a positive J favours parallel spins. There are 10 couplings, out to 7.2 Å, which take in those of longer bonds. Of the couplings, 1 is too small to tell from none, and taken as none. The fit misses the energies by 0.05 meV per spin, where those energies span 17 meV per spin.", "All of one atom's couplings add up to: Cr1 +17.9, Cr2 +23.2 meV.", "In the model this order is stable against every small turn, so no spiral, canting or other order lies lower.", "The magnons are from linear spin-wave theory without anisotropy. Their stiffness is the geometric mean of three principal values that run from 120 to 250 meV Å².", "The remaining notes are on the crystal's structure and ground state.", "The crystal's relaxation began in space group I-4m2 with 12 atoms in the primitive cell, and didn't keep that symmetry.", "In our tests on oxides of tetravalent or pentavalent Cr, so narrow a gap in r²SCAN with a U was typically a quarter of HSE06's. So it may be several times too narrow, though the only one that we could set against measurement was too wide."]}, "run_times": {"this_property": ["r²SCAN+U single point, 14 runs (24 atoms, spin-polarised): from 16 s (75 k-points) to 48 s (60 k-points) on 16 vCPUs (AMD EPYC), summing to 7.3 min.", "r²SCAN+U single point, 5 runs (spin-polarised): from 20 s (12 atoms, 5×5×5 k-mesh) to 68 s (24 atoms, 54 k-points) on 4 vCPUs (AMD EPYC), summing to 3.6 min.", "UppASD, classical Heisenberg Monte Carlo temperature scan with the model's ground state and spin waves (2 spins and 20 couplings per cell, supercells of some thousands of spins): 19 s on 16 vCPUs (AMD EPYC).", "Together these used 2.3 vCPU-hours."]}}